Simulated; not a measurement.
{"formula": "NiCo3Te8", "space_group": "R-3m", "property": "magnetic ground state among collinear orders", "method": {"name": "r²SCAN+rVV10", "program": "dft", "known_error": "On metals of V to Ni other than oxides and halides in our tests, it told rightly whether a magnet has a net moment or is an antiferromagnet in 82 of 96, made strong magnets' net moments 14% too large on average, and gave moments to 13 of 22 that have no magnetic order. Its competing phases and elements may have used any of our builds. Put on one zero, their energies agreed within 0.13 meV per atom in nine of ten, but about one magnetic run in fifty ended in another state."}, "notes": ["The values leave out spin–orbit coupling."], "values": {"magnetic_order": "none", "kind_of_order_is_decided_in_this_method": true, "net_moment_μB_per_formula_unit": 0.0}, "structure": {"cell": {"a": 7.417, "c": 17.811}, "sites": [["Ni", "3a", 0, 0, 0], ["Co", "9e", 0.5, 0, 0], ["Te", "6c", 0, 0, 0.2564], ["Te", "18h", 0.1645, 0.8355, 0.5905]], "relaxed_in": "r²SCAN+rVV10", "starting_structure": "a calculated one from the Alexandria database"}, "ground_state": {"method": "r²SCAN+rVV10", "program": "dft", "energy_above_hull_meV_per_atom": 34}, "notes_on_the_results": {"notes": ["No lower state came from starting with parallel or opposed spins."]}}